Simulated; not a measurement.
{"material": "amorphous Si₂Tb₂O₇ on GaN", "family": "amorphous insulators on GaN and silicon carbide", "design": {"channel": "GaN", "host": "Si", "guest": "Tb", "share": 0.5, "nitrogen": 0}, "what": "one cell of amorphous Si₂Tb₂O₇", "formula": "Tb20O70Si20", "method": "Quenched from the melt with the learned potential PET-MAD, which also gave the vibrations, and relaxed with its cell in r²SCAN (our DFT code). The gap with vibrations is from one snapshot, so its difference from the gap at rest is noisy. A gap is at Γ. It passes over one filled level for every 20 anions, and up to as many empty ones that are spread over fewer than ten atoms. The optical permittivity is from r²SCAN in VASP.", "check_against_measurements": {"summary": "Barriers for holes were compared with 18 photoemission values from three groups, mostly of simple oxides on GaN. A change of insulator within one group's values was 0.63 eV off, against 1.03 eV for predicting no change, but among the metal oxides alone it was hardly better than predicting no change. Barriers for electrons failed the same check (1.6 eV off, no better than no change), and oxynitrides, the interface's own dipole and the other properties are unchecked.", "properties": {"barrier for holes": {"bar": "missed, with an error in a change of 0.63 eV, where 0.5 was allowed and predicting no change gives 1.03", "least_change_taken_as_resolved": "0.65 eV"}}, "failed": {"barrier for electrons": "an error in a change of 1.63 eV, against a bar of 0.50 and 1.60 for predicting no change"}}, "known_limit": "Against 12 measured cases on GaN and SiC, ten of this method's conduction edges were within about 0.8 eV, as often high as low. MgO's was about 3 eV too low, and that of an oxide of Al and Ti 1.5 eV too high. So a change in the barrier for electrons between insulators was no better than predicting none. Where our DFT code holds a lanthanide's 4f shell in the core, it uses pslibrary's PAW files with an added f projector. That projector was set by agreement with VASP, so a repeat in VASP isn't wholly independent.", "caveats": ["The learned potential treated Tb as Y. DFT has Tb with its 4f shell in the core, so the edges leave out any 4f levels.", "By our own rule, a cell is partly crystallised if its cations' strongest Bragg peak is over half a perfect crystal's. Glassy ones have 0.15 to 0.4 of it, and some lie between.", "The hybrid's gaps of these glasses can miss those of real films by about 2 eV either way. Silica's is 9.9 eV against a measured 8.9 (Afanas'ev and Stesmans, 2000), and MgO's barriers on GaN are 2.3 eV for holes and 0.1 for electrons, against a measured 1.2 and 2.8 (Supardan and colleagues, 2019)."], "quench_ps": 13.8, "partly_crystallised": false, "density_g_cm3": 5.188, "optical_permittivity_zz": 2.973, "gap_ev": {"r2scan": 4.785, "hse06": 5.852, "dielectric_dependent_pbe0": 7.427, "dielectric_dependent_pbe0_with_vibrations": 7.198}, "cations": {"Si": {"anions_around": 4.0, "median_bond_angstrom": 1.623}, "Tb": {"anions_around": 6.5, "median_bond_angstrom": 2.32}}, "largest_force_left_ev_angstrom": 0.031, "structure_from_learned_potential": {"lattice_angstrom": [[11.653, 0.0, 0.0], [0.0, 11.653, 0.0], [0.0, 0.0, 11.653]], "sites_fractional": [["Si", 0.3918, 0.0948, 0.8553], ["O", 0.4357, 0.0661, 0.1504], ["O", 0.9101, 0.4052, 0.8636], ["Tb", 0.7339, 0.6807, 0.6277], ["O", 0.6961, 0.0714, 0.1047], ["Tb", 0.5247, 0.8274, 0.3966], ["O", 0.0692, 0.7909, 0.434], ["O", 0.3763, 0.0312, 0.7322], ["Tb", 0.4869, 0.567, 0.0298], ["O", 0.1209, 0.9559, 0.1417], ["O", 0.9321, 0.0828, 0.1059], ["O", 0.5546, 0.3835, 0.0349], ["O", 0.7678, 0.9424, 0.6626], ["Tb", 0.7791, 0.362, 0.6395], ["O", 0.9023, 0.2143, 0.7373], ["Si", 0.7212, 0.9445, 0.5313], ["O", 0.1, 0.7919, 0.6702], ["Tb", 0.503, 0.3201, 0.701], ["O", 0.0705, 0.2367, 0.9003], ["O", 0.8717, 0.6594, 0.9046], ["Tb", 0.9858, 0.5609, 0.7832], ["O", 0.2777, 0.107, 0.9342], ["O", 0.8968, 0.746, 0.559], ["Tb", 0.9325, 0.7716, 0.0534], ["O", 0.1447, 0.404, 0.4931], ["Si", 0.557, 0.5341, 0.4936], ["O", 0.4524, 0.8166, 0.7572], ["Si", 0.9984, 0.9996, 0.1936], ["O", 0.7221, 0.77, 0.0278], ["Tb", 0.5743, 0.1478, 0.478], ["O", 0.6146, 0.475, 0.6046], ["O", 0.1654, 0.5402, 0.8393], ["Tb", 0.2449, 0.3057, 0.8862], ["Si", 0.2808, 0.432, 0.1637], ["Tb", 0.1514, 0.9702, 0.9486], ["O", 0.9805, 0.0519, 0.5727], ["Si", 0.6549, 0.3512, 0.3436], ["Si", 0.9806, 0.2947, 0.8163], ["O", 0.6016, 0.6107, 0.1594], ["O", 0.229, 0.6016, 0.432], ["O", 0.0258, 0.042, 0.3244], ["O", 0.7503, 0.0603, 0.4627], ["Si", 0.1121, 0.0642, 0.6108], ["O", 0.9194, 0.8852, 0.2104], ["O", 0.8104, 0.0899, 0.9118], ["Tb", 0.7198, 0.3967, 0.9464], ["Si", 0.3978, 0.7761, 0.8786], ["O", 0.3606, 0.772, 0.5076], ["O", 0.1486, 0.2031, 0.5732], ["O", 0.5915, 0.1499, 0.6631], ["Si", 0.733, 0.69, 0.9057], ["Si", 0.8099, 0.1203, 0.0454], ["O", 0.5123, 0.017, 0.3568], ["Si", 0.399, 0.0235, 0.2778], ["O", 0.5797, 0.9359, 0.5508], ["O", 0.0405, 0.6484, 0.1398], ["Si", 0.0691, 0.3204, 0.5825], ["O", 0.7423, 0.3858, 0.2423], ["O", 0.2971, 0.1015, 0.3346], ["O", 0.1183, 0.0308, 0.7461], ["O", 0.2841, 0.6321, 0.6612], ["Tb", 0.9027, 0.1574, 0.4264], ["Tb", 0.911, 0.0176, 0.773], ["O", 0.1457, 0.444, 0.1936], ["O", 0.6974, 0.7616, 0.794], ["O", 0.5652, 0.2545, 0.3], ["O", 0.3409, 0.3524, 0.2638], ["O", 0.8164, 0.2659, 0.0687], ["Tb", 0.4683, 0.2606, 0.1369], ["Si", 0.0344, 0.5265, 0.2003], ["O", 0.0543, 0.5969, 0.566], ["O", 0.9293, 0.4495, 0.1484], ["O", 0.3469, 0.4324, 0.7662], ["O", 0.2034, 0.9882, 0.5381], ["O", 0.6001, 0.6662, 0.4874], ["Tb", 0.8875, 0.7722, 0.3563], ["O", 0.4155, 0.2314, 0.839], ["Si", 0.0349, 0.7419, 0.5625], ["Si", 0.3263, 0.6393, 0.5268], ["O", 0.8391, 0.536, 0.6695], ["Si", 0.1089, 0.5372, 0.4524], ["O", 0.4761, 0.7831, 0.9915], ["Si", 0.2894, 0.5574, 0.782], ["O", 0.0209, 0.5464, 0.3444], ["O", 0.433, 0.2687, 0.5268], ["O", 0.354, 0.8907, 0.2859], ["O", 0.5043, 0.031, 0.9114], ["Tb", 0.2923, 0.2699, 0.4223], ["O", 0.2719, 0.8413, 0.8793], ["O", 0.4187, 0.5382, 0.5082], ["Tb", 0.1824, 0.929, 0.3578], ["O", 0.6689, 0.3431, 0.7864], ["O", 0.3429, 0.5503, 0.1418], ["O", 0.3027, 0.3462, 0.0535], ["O", 0.6148, 0.8259, 0.2205], ["Tb", 0.5642, 0.9452, 0.0729], ["O", 0.717, 0.2942, 0.4573], ["O", 0.9257, 0.2555, 0.2747], ["Si", 0.6828, 0.7176, 0.1634], ["O", 0.588, 0.4677, 0.3772], ["O", 0.9827, 0.9001, 0.9201], ["Si", 0.8599, 0.3346, 0.1882], ["O", 0.8083, 0.6891, 0.2137], ["O", 0.9441, 0.3123, 0.5302], ["O", 0.7368, 0.8377, 0.4444], ["Tb", 0.5764, 0.9762, 0.738], ["O", 0.3735, 0.6336, 0.8682], ["O", 0.068, 0.3664, 0.7144], ["Tb", 0.2796, 0.8719, 0.678], ["O", 0.6593, 0.5748, 0.9219]]}, "structure_after_r2scan": {"lattice_angstrom": [[11.937, 0.282, 0.045], [0.282, 11.484, -0.069], [0.045, -0.069, 11.356]], "sites_fractional": [["Si", 0.3974, 0.095, 0.8501], ["O", 0.4325, 0.0656, 0.1512], ["O", 0.9027, 0.4172, 0.865], ["Tb", 0.7447, 0.7053, 0.6329], ["O", 0.6575, 0.1231, 0.0872], ["Tb", 0.5106, 0.8146, 0.3807], ["O", 0.0487, 0.7919, 0.4496], ["O", 0.3887, 0.0417, 0.7177], ["Tb", 0.4801, 0.5876, 0.0556], ["O", 0.0904, 0.9464, 0.1239], ["O", 0.8793, 0.0593, 0.1249], ["O", 0.5639, 0.4089, 0.0557], ["O", 0.7714, 0.9421, 0.6506], ["Tb", 0.7728, 0.36, 0.6445], ["O", 0.9045, 0.2131, 0.7547], ["Si", 0.7393, 0.9287, 0.5117], ["O", 0.1383, 0.7963, 0.6644], ["Tb", 0.5022, 0.3146, 0.7018], ["O", 0.0711, 0.2498, 0.9152], ["O", 0.8543, 0.6668, 0.9071], ["Tb", 0.9755, 0.5716, 0.7711], ["O", 0.2799, 0.1067, 0.9232], ["O", 0.9267, 0.7517, 0.6637], ["Tb", 0.9412, 0.7763, 0.0374], ["O", 0.1425, 0.4002, 0.497], ["Si", 0.5645, 0.5353, 0.4908], ["O", 0.4602, 0.8097, 0.7495], ["Si", 0.975, 0.9847, 0.1946], ["O", 0.7118, 0.7916, 0.0404], ["Tb", 0.5797, 0.139, 0.4657], ["O", 0.5994, 0.4541, 0.6002], ["O", 0.1583, 0.5635, 0.8298], ["Tb", 0.2468, 0.3056, 0.8934], ["Si", 0.2914, 0.4297, 0.1749], ["Tb", 0.1511, 0.9749, 0.9361], ["O", 0.9801, 0.053, 0.5716], ["Si", 0.671, 0.3486, 0.3387], ["Si", 0.9789, 0.3014, 0.8272], ["O", 0.5649, 0.6745, 0.1997], ["O", 0.2251, 0.5967, 0.4298], ["O", 0.0135, 0.0262, 0.3234], ["O", 0.7571, 0.0401, 0.4322], ["Si", 0.1085, 0.0644, 0.6082], ["O", 0.9143, 0.8614, 0.2124], ["O", 0.7912, 0.064, 0.9112], ["Tb", 0.72, 0.4159, 0.9541], ["Si", 0.4021, 0.7759, 0.8734], ["O", 0.3514, 0.7717, 0.4926], ["O", 0.1434, 0.2017, 0.5762], ["O", 0.6035, 0.1472, 0.6555], ["Si", 0.7204, 0.709, 0.9165], ["Si", 0.786, 0.1234, 0.039], ["O", 0.4703, 0.0169, 0.3746], ["Si", 0.3773, 0.0185, 0.2711], ["O", 0.6022, 0.9152, 0.5271], ["O", 0.0317, 0.6463, 0.1527], ["Si", 0.0634, 0.3215, 0.5851], ["O", 0.759, 0.374, 0.2342], ["O", 0.2646, 0.0914, 0.3157], ["O", 0.1182, 0.0342, 0.7457], ["O", 0.3003, 0.6241, 0.654], ["Tb", 0.8979, 0.1566, 0.4223], ["Tb", 0.9078, 0.009, 0.7657], ["O", 0.1549, 0.4376, 0.192], ["O", 0.6872, 0.7885, 0.8057], ["O", 0.5787, 0.2583, 0.2979], ["O", 0.3468, 0.3408, 0.2715], ["O", 0.8294, 0.2621, 0.0519], ["Tb", 0.4919, 0.2575, 0.1266], ["Si", 0.0404, 0.5153, 0.1985], ["O", 0.0518, 0.5996, 0.571], ["O", 0.9419, 0.441, 0.141], ["O", 0.3358, 0.428, 0.7701], ["O", 0.2004, 0.9906, 0.5284], ["O", 0.6046, 0.668, 0.5005], ["Tb", 0.9095, 0.7226, 0.3353], ["O", 0.4264, 0.2317, 0.8559], ["Si", 0.0415, 0.7506, 0.5871], ["Si", 0.3282, 0.6358, 0.5151], ["O", 0.8261, 0.5373, 0.6581], ["Si", 0.1109, 0.5353, 0.4577], ["O", 0.4739, 0.7886, 0.9917], ["Si", 0.2856, 0.5612, 0.7826], ["O", 0.0221, 0.5389, 0.3476], ["O", 0.4314, 0.2548, 0.5253], ["O", 0.3453, 0.8819, 0.2666], ["O", 0.5054, 0.0216, 0.9033], ["Tb", 0.2884, 0.2522, 0.4255], ["O", 0.2814, 0.8501, 0.8711], ["O", 0.4285, 0.5456, 0.4755], ["Tb", 0.1725, 0.9165, 0.3531], ["O", 0.6636, 0.3482, 0.7977], ["O", 0.3405, 0.5549, 0.1689], ["O", 0.322, 0.3558, 0.0537], ["O", 0.6412, 0.867, 0.2411], ["Tb", 0.567, 0.952, 0.0689], ["O", 0.7304, 0.2835, 0.4523], ["O", 0.947, 0.2457, 0.2635], ["Si", 0.6788, 0.7412, 0.1802], ["O", 0.6171, 0.4757, 0.3719], ["O", 0.989, 0.8957, 0.9035], ["Si", 0.8768, 0.3242, 0.1767], ["O", 0.7897, 0.6663, 0.2101], ["O", 0.9424, 0.3138, 0.532], ["O", 0.7928, 0.8041, 0.4644], ["Tb", 0.5876, 0.9677, 0.7288], ["O", 0.3707, 0.6336, 0.8726], ["O", 0.0604, 0.3703, 0.7198], ["Tb", 0.2968, 0.8793, 0.6654], ["O", 0.6483, 0.5975, 0.9387]]}, "run_times": ["r²SCAN and HSE06 on the channel's crystal in our DFT code (4 atoms): 11 s on 16 vCPUs (Intel Xeon).", "melt, quench and vibrations of the glass with PET-MAD, 6 runs (110 atoms): 1,655 to 3,302 s each on 4 vCPUs (AMD EPYC).", "r²SCAN relaxation of the glass in our DFT code, 6 runs (110 atoms): 213 to 869 s each on 16 vCPUs (AMD EPYC, Intel Xeon).", "levels of the glass in our DFT code, once with HSE06 and twice with dielectric-dependent PBE0, 6 runs (110 atoms): 219 to 631 s each on 16 vCPUs (AMD EPYC, Intel Xeon).", "melt and quench of the insulator on the channel with PET-MAD, 10 runs (287 atoms): 1,121 to 1,557 s each on 16 vCPUs (AMD EPYC, Intel Xeon).", "r²SCAN relaxation of the stack in our DFT code, 10 runs (377 atoms): 394 to 1,197 s each on 16 vCPUs (Intel Xeon)."]}